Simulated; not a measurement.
{"formula": "BiVO4", "space_group": "Cmcm", "property": "spin–orbit splittings at the band edges", "method": {"name": "r²SCAN with spin–orbit coupling", "program": "dft", "known_error": "In our tests on 11 semiconductors with no atom heavier than tellurium, r²SCAN's split-off energies were typically 5% under the measured ones (in Carrier and Wei, arXiv:cond-mat/0403409), while its gaps are usually too narrow, and its spin splittings have had only one test against measurement (Sakano et al., arXiv:1205.3005)."}, "notes": ["The bands, and so the gap, were made self-consistent with spin–orbit coupling, with no atom moved.", "The crystal has an inversion, which with time reversal keeps every level twofold, so no band's spins are split.", "Coordinates of k are in the reciprocal axes of the conventional cell.", "The remaining notes are on the crystal's structure and ground state.", "With spin–orbit coupling a gap in r²SCAN is usually too narrow, so it needn't be nearer the real one than the gap without."], "structure": {"cell": {"a": 5.887, "b": 8.804, "c": 7.422}, "sites": [["Bi", "4a", 0, 0, 0], ["V", "4c", 0, 0.3647, 0.25], ["O", "8f", 0, 0.2579, 0.0636], ["O", "8g", 0.2492, 0.4749, 0.25]], "relaxed_in": "r²SCAN", "starting_structure": "a calculated one from the Alexandria database"}, "values": {"r²SCAN_gap_without_the_coupling_eV": 2.36, "r²SCAN_gap_with_the_coupling_eV": 2.15, "valence_top_at": "Γ", "conduction_bottom_at": "zone-boundary point k = (0, 1, 0)", "valence_spin_splitting_meV": 0, "valence_spin_splitting_coefficient_α_eV_Å": 0, "conduction_spin_splitting_meV": 0, "conduction_spin_splitting_coefficient_α_eV_Å": 0}, "ground_state": {"method": "r²SCAN", "program": "dft", "energy_above_hull_meV_per_atom": 55, "magnetic_order": "none"}, "notes_on_the_results": {"notes": ["Without the coupling, neither edge is a threefold level that lies clear of the other bands, so no split-off energy is given.", "The remaining notes are on the crystal's structure and ground state.", "The crystal lies 55 meV per atom above another structure of this formula, one from the Materials Project in space group I4_1/a.", "Without spin–orbit coupling, a wide gap in r²SCAN of an oxide of Bi is typically within about 10% of the measured edge of absorption."]}, "run_times": {"this_property": ["r²SCAN+SOC single point with band energies (12 atoms, 48 k-points, with a search for the band edges over many further k-points): 12 s on 16 vCPUs (AMD EPYC)."]}}